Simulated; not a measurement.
{"formula": "Ba2Ag3Ga", "space_group": "Imm2", "property": "orbital make-up of the electronic states", "method": {"name": "r²SCAN, with Löwdin's projections of the states", "program": "our DFT code", "known_error": "In our tests on 61 crystals, our DFT code and VASP agreed within 0.05 eV on a centre and 1 point on a share nine times in ten, but another choice of orbitals often changes a share by 10 to 60% of itself, and typically moves a centre by 0.1 eV, or by 0.3 for an early metal's d and 0.7 for a metal's p."}, "notes": ["Our DFT code projects the states on free atoms' orbitals, made orthogonal by Löwdin's method, and our own script averages over energy, so counts and shares are approximate.", "A shell's centre is the mean energy of the middle 80% of its filled states, over all its element's atoms, and its marks are the means around their 10% and 90% points. Its count includes its share of the bonds, so a formally empty shell has one too.", "Energies are from the Fermi level, and states are counted down to −12 eV, or −17 for Ba 5p, Ga 4s and Ga 4p. A shell may have gaps between its marks, so its centre is a mean and needn't be a level. Weight in a distant band can pull a mark far out, and the centre too.", "Densities of states are of both spins, and are converged to about 5%, except beside narrow peaks and in dips. Those at the Fermi level are averaged over about 0.1 eV, so beside a steep edge they take in its tail.", "The rest of the states lies in shells that aren't named, such as most elements' outer s, or in no orbital, as between the atoms. Most metals' empty p shells aren't projected on, so their neighbours' counts and shares take in part of that weight.", "The empty d shell of Ba is projected on for the shares, and not for the counts.", "The d shell of Ba is wide enough to take in part of the neighbours' states, so its weight at the Fermi level can be too high.", "These states are calculated without spin–orbit coupling, which would split Ba 5p.", "The remaining notes are on the crystal's structure and ground state.", "r²SCAN can give a metal moments that are too large, or that the real one lacks, and can choose the wrong order."], "structure": {"cell": {"a": 4.774, "b": 9.121, "c": 8.177}, "sites": [["Ba", "4d", 0, 0.2524, 0], ["Ag", "2a", 0, 0, 0.3185], ["Ag", "2a", 0, 0, 0.6648], ["Ag", "2b", 0, 0.5, 0.3492], ["Ga", "2b", 0, 0.5, 0.6742]], "relaxed_in": "r²SCAN", "starting_structure": "a calculated one, made by putting other elements into a structure from the Materials Project or the Crystallography Open Database and relaxing it with the learned potential PET-OMat"}, "values": {"filled_shells": {"Ba 5p": {"electrons_per_atom": 6.0, "centre_eV": -14.02, "lower_mark_eV": -14.1, "upper_mark_eV": -13.9}, "Ag 4d": {"electrons_per_atom": 9.9, "centre_eV": -4.91, "lower_mark_eV": -5.5, "upper_mark_eV": -4.2}, "Ga 4s": {"electrons_per_atom": 1.6, "centre_eV": -5.97, "lower_mark_eV": -7.1, "upper_mark_eV": -2.2}, "Ga 4p": {"electrons_per_atom": 2.9, "centre_eV": -1.54, "lower_mark_eV": -5.4, "upper_mark_eV": -0.2}}, "states_at_the_fermi_level_per_eV_per_atom": 0.64, "mean_states_per_eV_per_atom_in_ranges_from_the_fermi_level": {"−1.5 to 0 eV": 0.42, "−0.3 to 0 eV": 0.59, "0 to 0.3 eV": 0.58, "0 to 1.5 eV": 0.75}, "shares_at_the_fermi_level_percent": {"Ba 5d": 38, "Ga 4p": 34, "Ag 4d": 3, "Ga 4s": 1, "the rest": 24}, "states_at_the_fermi_level_per_eV_per_atom_of_its_element": {"Ba 5d": 0.72, "Ag 4d": 0.039, "Ga 4s": 0.04, "Ga 4p": 1.31}}, "ground_state": {"method": "r²SCAN", "program": "our DFT code", "energy_above_hull_meV_per_atom": 50, "magnetic_order": "ferromagnetic", "kind_of_order_is_decided_in_this_method": false}, "notes_on_the_results": {"notes": ["Within 1.5 eV of the Fermi level the density of states, per eV and atom and averaged over about 0.1 eV, is highest (1.10) at +1.40 eV. Within 1.5 eV of the Fermi level it is lowest (0.31) at −1.00 eV."]}, "run_times": {"this_property": ["Our DFT code, r²SCAN single point with density of states, 4 runs (6 atoms, 16×16×16 k-mesh for the density of states, spin-polarised): from 2.9 min (9×9×9 k-mesh) to 4.2 min (13×13×13 k-mesh) on 16 vCPUs (AMD EPYC), summing to 14 min.", "Of these, the runs added for the analysis of the shells (methods run: r²SCAN) used 1.9 vCPU-hours.", "Of these, the runs added for the analysis of the Fermi level (methods run: r²SCAN) used 1.9 vCPU-hours.", "A calculation may also rest on runs that weren't added for it."]}}